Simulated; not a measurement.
{"formula": "MgCdTe2", "space_group": "P-4m2", "property": "point defect", "of": {"defect": "interstitial H"}, "method": {"name": "r²SCAN+rVV10 supercell at one k-point, searched from several starting structures in PBEsol, corrected for its size, and set against HSE06's band edges", "program": "VASP 6.6.1, with our DFT code for the band edges and the permittivity, and pydefect 0.10.1 for the correction", "known_error": "Hydrogen's levels were 0.07 eV from measured ones on average in eight semiconductors; formation energies were 0.5 eV off for Schottky and Frenkel pairs, nearly all in halides, and a like calculation of neutral oxygen vacancies was 0.8 eV off."}, "notes": ["Charges from +1 to −1 were calculated, in a supercell of 48 atoms whose images lie 12.1 Å apart. There, at one mean-value k-point, away from Γ, VASP relaxed ten defect structures with PBEsol, and then, with r²SCAN+rVV10, the best at each charge that the defect held. A relaxation stops, often at its first step in the second functional, once it is predicted to gain under 4 meV more in the first or 8 meV in the second, and that gain is counted. One that runs out of steps may have up to 50 meV left. The size correction (after Kumagai and Oba) uses a static permittivity of 8.6 to 8.7 by axis.", "H₂ is taken as no richer than at 1000 K and 1 bar, and all else is at 0 K.", "Only its likeliest places were calculated, so a lower one may have been missed. Only the nearest neighbours are listed, so longer bonds may be left out.", "The remaining notes are on the crystal's structure and ground state.", "The gap in r²SCAN+rVV10 is typically 20 to 30% too narrow, by our tests.", "With spin–orbit coupling a gap in r²SCAN+rVV10 is usually too narrow, so it needn't be nearer the real one than the gap without."], "values": {"host_band_gap_eV": 2.37, "stable_charges": [1, -1], "transition_levels": [{"charges": "+1/-1", "above_valence_band_eV": 1.17, "below_conduction_band_eV": 1.2}], "formation_energy_with_fermi_level_at_valence_band_top_eV": {"+1": 0.97, "-1": 3.3}, "formation_energy_with_fermi_level_in_mid_gap_eV": 2.12, "growth_for_these_energies": {"favours_the_defect": "most", "chemical_potentials_from_elements_at_0_K_eV": {"H": -0.71}, "in_equilibrium_with": ["H₂ gas at 1000 K and 1 bar"]}}, "structure": {"cell": {"a": 4.589, "c": 6.454}, "sites": [["Mg", "1a", 0, 0, 0], ["Cd", "1c", 0.5, 0.5, 0.5], ["Te", "2g", 0, 0.5, 0.2445]], "relaxed_in": "r²SCAN+rVV10", "starting_structure": "a calculated one from the Materials Project"}, "ground_state": {"method": "r²SCAN+rVV10", "program": "our DFT code", "energy_above_hull_meV_per_atom": 3, "magnetic_order": "none"}, "notes_on_the_results": {"notes": ["Aligned by the mean electrostatic potential, HSE06's valence-band top lies 0.25 eV below r²SCAN+rVV10's, and its conduction-band bottom 0.12 eV above r²SCAN+rVV10's, whose gap is 2.00 eV with the supercell's settings. These values leave out spin–orbit coupling, which narrows the ground state's gap by 0.25 eV. Unless it is said below, a deep level stays put while those edges move, so its depth changes by that edge's shift.", "The level (+1/−1) takes more than one electron at once (negative U), and there the charge 0 lies 0.26 eV higher with its hole self-trapped (and its self-interaction taken out).", "At a charge of +1, it has 1 Te at 1.68 Å. At a charge of −1, it has 2 Mg at 1.91 Å, and 2 Mg atoms have moved 0.7 to 0.8 Å towards it.", "The following capture's numbers are only for information, and aren't settled, since one of its two states is never stable. At a charge of 0 the defect can capture an electron from the conduction-band bottom, which frees 1.46 eV. The atoms then move, by 5.5 amu^½ Å in mass-weighted distance, and give 0.98 eV to phonons, so the emission peaks at 0.48 eV. Of that relaxation, 0.10 eV is the correction for the cell's size, mostly for the ions' polarisation beyond it. The motion and its forces are only those within the cell. By the forces that set off that motion, the phonons' mean energy is 53 meV, and so the Huang–Rhys factor is 19. That makes the band 0.53 eV wide at half its height in the cold, and 0.61 eV at 300 K. The two states' parabolas cross 0.06 eV up, which is the classical barrier to capture without light. Any error in HSE06's gap passes into these energies. This capture is at the level (0/−1), 0.90 eV above the valence-band top and 1.46 eV below the conduction-band bottom. That isn't among the levels above, since the state at a charge of 0 misses being stable by 0.26 eV where it comes nearest. In that state the hole traps itself. 32% of its orbital is on one H, with 32% on one Te nearby. The H's 2 bonds to Mg, of 1.91 Å, lengthen by 0.21 Å. The angle between those two bonds opens from 119° to 148°. Of the atoms that hold it, one H and one Te close from 3.21 to 2.51 Å.", "With the Fermi level at the valence-band top, the formation energy is 2.40 eV at a charge of 0. By these runs that charge is never stable."]}, "run_times": {"this_property": ["Our DFT code, r²SCAN single point, 2 runs (4 atoms): 6 s (64 k-points) and 6 s (256 k-points) on 4 vCPUs (AMD EPYC).", "Our DFT code, r²SCAN single point with band energies, 3 runs (4 atoms): from 4 s (245 k-points, bands at 4 k-points) to 9 s (64 k-points, bands at 66 k-points) on 4 vCPUs, summing to 19 s.", "Our DFT code, HSE06 single point with band energies (4 atoms, 64 k-points, bands at 1 k-point): 11 s on 16 vCPUs (AMD EPYC).", "Our DFT code, r²SCAN DFPT Γ-point phonons, permittivity and Born charges with their ground state (4 atoms, 108 k-points, further k-points of its own for the field's response): 1.9 min on 4 vCPUs (Intel Xeon Platinum 8259CL).", "pydefect, finite-size charge corrections, 18 runs: 2 to 4 s each on 4 vCPUs, summing to 40 s.", "Its runs, timed or not, include those on the perfect crystal, and any on an element, but not those behind its hull of competing phases."]}}